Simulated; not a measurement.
{"formula": "AgZn3Ga3", "space_group": "P6_3/m", "property": "optical response and colour of a metal", "method": {"name": "r²SCAN", "program": "dft", "known_error": "In our tests on 21 metals, its reflectance near 633 nm missed the measured one by 4 percentage points in the median, but by 19 to 28 in copper, TiN and AuAl₂, and in an earlier test by 38 in VN."}, "notes": ["The spectrum is that of independent particles, without local fields or spin–orbit coupling. The free electrons' damping isn't calculated, but taken as 0.1 eV. The transitions between bands are smeared by 0.1 eV, and their lifetimes, which would smooth peaks and dips, are left out.", "A reflectance is a flat surface's at normal incidence, and the colour is that of its mirror reflection in daylight. They and ε are means over polarisations. The film is free-standing and has that mean ε, and the sunlight is AM1.5G. The sphere is far smaller than the wavelength, and a value for a range is a mean over photon energy.", "The lowest plasmon is taken as the first energy at which ε₁ rises through zero with an ε₂ under 2, or under 5 if that zero is sharp. The strongest peak of energy loss can lie far higher. Over 8 eV ε₁ often grazes zero, so the plasmon can be many eV wide, and another zero could have counted. Its energy hasn't been tested against measurement."], "values": {"unscreened_plasma_energy_of_free_electrons_eV": 7.97, "least_unscreened_plasma_energy_over_polarisations_eV": 7.13, "polarisation_of_plasmon_and_onset": "along c", "lowest_plasmon_eV": 12.75, "interband_onset_eV": null, "reflectance_percent": {"450 nm": 88, "550 nm": 88, "633 nm": 88, "650 nm": 88}, "permittivity_at_633_nm": {"ε1": -44, "ε2": 21}, "interband_ε2": {"0.5 eV": 217, "0.75 eV": 159, "1 eV": 71, "1.25 eV": 56, "1.5 eV": 45, "2 eV": 19, "3 eV": 6.5, "5 eV": 1.6}, "plasmonic_quality_−ε1/ε2_at_633_nm": 2.1, "colour_CIELAB": {"L*": 95, "a*": 0, "b*": 0, "C*": 0}, "sunlight_absorbed_by_an_opaque_piece_percent": 12, "daylight_through_a_10_nm_film_percent": 12, "width_of_hyperbolic_range_eV": 0.0, "absorption_of_a_small_sphere_in_water_um2_per_um3": {"400 to 700 nm": 4.0, "700 to 1350 nm": 0.98}, "mean_interband_ε2_from_800_to_2500_nm": 103}, "structure": {"cell": {"a": 7.72, "c": 4.458}, "sites": [["Ag", "2c", "1/3", "2/3", 0.25], ["Zn", "6h", 0.5188, 0.0946, 0.25], ["Ga", "6h", 0.1074, 0.8538, 0.25]], "relaxed_in": "r²SCAN", "starting_structure": "a calculated one from the Alexandria database"}, "ground_state": {"method": "r²SCAN", "program": "dft", "energy_above_hull_meV_per_atom": 120, "magnetic_order": "none"}, "notes_on_the_results": {"notes": ["The free electrons' plasma energy is 7.97 eV (7.1 across c and 9.4 along c). The plasmon is given for light polarised along c, where the crystal conducts best. With the transitions between bands, the lowest plasmon lies at 12.75 eV, where that polarisation's ε₁ rises through zero and ε₂, with the free electrons' part, is 0.66.", "For light polarised along c, the ε₂ of the transitions between bands is already over 1 at 0.3 eV, the lowest energy that is looked at, so no onset is given. A clear window, in which it stays under 1 just above the plasmon, is looked for only where the plasmon lies under 5 eV.", "At 633 nm, depending on the polarisation, it reflects 87% across c and 91% along c, a contrast of 4 points.", "The absorption of a small sphere of it in water has no strong, clear peak between 0.5 and 5 eV, but rises to 80 μm² per μm³ by 5 eV. The sphere's plasmon needs ε₁ near −3.5 and a small ε₂."]}, "run_times": {"this_property": ["r²SCAN single point with independent-particle optics (14 atoms, 360 k-points, 165 bands, k·p interpolation between the k-points): 2.4 min on 4 vCPUs (AMD EPYC)."]}}